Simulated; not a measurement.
{"material": "amorphous Y₂O₃ on monolayer MoTe₂", "family": "amorphous insulators on monolayer channels", "design": {"channel": "MoTe2", "host": "Y", "guest": null, "share": 0.2, "nitrogen": 0}, "what": "one periodic stack of amorphous Y₂O₃ and monolayer MoTe₂, with two interfaces", "formula": "Mo12Y54H8O85Te24", "method": "A stack is periodic, with one perfect trigonal prismatic sheet of 12 formula units between the two faces of a film of the insulator. The film was melted and quenched alone by the learned potential PET-MAD, with every mass set to 25 u, and four hydrogens on each face, which extra anions balance (two H₂O in an oxide). Restraints kept it within 21 Å, the anions apart, and each hydrogen on an anion near its face. That potential, with D3's dispersion, laid the sheet on the film and set the stack's height. Then r²SCAN+rVV10 relaxed its atoms for up to about eight steps at Γ, and r²SCAN at one other k-point lined up the sheet and the film's middle by the potentials at their atoms. The insulator's edges are medians over 6 cells of the glass alone, which PET-MAD quenched and r²SCAN relaxed. They are from PBE0 with 1/ε∞ of exact exchange, in one snapshot of PET-MAD's zero-point and 300 K vibrations. The sheet is cut from the 2H crystal, as r²SCAN+rVV10 relaxes that. Its edges are the free sheet's in HSE06, each moved as spin–orbit coupling moves r²SCAN's. The code is our DFT code, but for the crystal, the spin–orbit shifts and the glass's ε∞, which are VASP's.", "check_against_measurements": {"summary": "This method failed its check, against 20 barriers for holes by photoemission on MoS₂ and WS₂ of one or more layers. A change of insulator was 1.31 eV off (root mean square), where 0.5 was allowed and predicting no change gives 1.28. The values were 1.0 eV off, and the worst, one each of TiO₂ and ZnO, 2.5 eV. Three changes of channel on silica were 0.95 eV off, against 0.57. Six conduction edges by internal photoemission were from 0.4 eV too low to 1.4 eV too high. These figures are from before hydrogen was tethered to the anions in the melt. The channel's gap, which the barrier for electrons subtracts, is unchecked, as are the density, the permittivity and the bonds.", "properties": {}}, "caveats": ["The barriers rest on the dipoles of the film's faces, which the potential and the assumed amount of hydrogen set, and the standard errors leave that out. The potential feels no long-range field, and nothing keeps a film unpolarised. So a stack's barriers are for the film's middle, between faces whose own can differ by 2 eV. An insulator that is grown on a sheet may meet it quite differently, and its screening of the sheet's gap isn't included.", "A stack has a gap if r²SCAN gives it over 0.3 eV at its one k-point. The others are averaged in, and the mean is unsound if they are the majority.", "By our own rule, a cell is partly crystallised if its cations' strongest Bragg peak is over half a perfect crystal's. Glassy ones have 0.15 to 0.4 of it, and some lie between.", "The hybrid's gaps of these glasses can miss those of real films by about 2 eV either way. Silica's is 9.9 eV against a measured 8.9 (Afanas'ev and Stesmans, 2000).", "The quick quench leaves defects in some films, such as molecules of water, or silicon with under four anions."], "this_stack": {"electron_barrier_ev": 2.74, "hole_barrier_ev": 1.35, "r2scan_gap_at_one_k_point_ev": 1.345}, "mean_of_all_stacks": {"electron_barrier_ev": 2.704, "hole_barrier_ev": 1.387, "percent_with_a_gap": 100.0}, "partly_crystallised": false, "strongest_bragg_peak_of_the_cations": 0.314, "closest_pair_across_without_hydrogen": {"atoms": "Te–O", "angstrom": 2.85}, "hydrogens_on_no_anion": 0, "oxygens_with_two_or_more_hydrogens": 0, "quench_ps": 15.0, "structure_from_learned_potential": {"lattice_angstrom": [[12.271, 0.0, 0.0], [-6.135, 10.627, 0.0], [0.0, 0.0, 24.907]], "sites_fractional": [["Mo", 0.1845, 0.6634, 0.0837], ["Te", 0.8503, 0.329, 0.011], ["Te", 0.8496, 0.328, 0.1557], ["Mo", 0.3505, 0.9996, 0.0825], ["Te", 0.0166, 0.6622, 0.0117], ["Te", 0.0164, 0.6627, 0.1546], ["Mo", 0.1824, 0.1632, 0.0819], ["Te", 0.8507, 0.8294, 0.011], ["Te", 0.8519, 0.8319, 0.1558], ["Mo", 0.3513, 0.4958, 0.0827], ["Te", 0.0159, 0.1634, 0.0106], ["Te", 0.0166, 0.1619, 0.1554], ["Mo", 0.5187, 0.8317, 0.0817], ["Te", 0.1857, 0.4975, 0.0114], ["Te", 0.1856, 0.4968, 0.1552], ["Mo", 0.5168, 0.3288, 0.0827], ["Te", 0.183, 0.9965, 0.0094], ["Te", 0.1839, 0.9999, 0.1537], ["Mo", 0.6851, 0.6643, 0.0834], ["Te", 0.3512, 0.3291, 0.011], ["Te", 0.349, 0.3276, 0.1542], ["Mo", 0.8503, 0.9963, 0.0827], ["Te", 0.5198, 0.6634, 0.0113], ["Te", 0.5155, 0.665, 0.1538], ["Mo", 0.6831, 0.1622, 0.0831], ["Te", 0.3489, 0.8314, 0.0118], ["Te", 0.3538, 0.8332, 0.1534], ["Mo", 0.849, 0.4947, 0.0833], ["Te", 0.5181, 0.1636, 0.0104], ["Te", 0.517, 0.163, 0.1555], ["Mo", 0.0174, 0.8308, 0.0829], ["Te", 0.6835, 0.4968, 0.0107], ["Te", 0.682, 0.4964, 0.1548], ["Mo", 0.0174, 0.3296, 0.0834], ["Te", 0.6845, 0.9974, 0.01], ["Te", 0.6839, 0.9954, 0.1549], ["Y", 0.5741, 0.4588, 0.2885], ["Y", 0.7257, 0.4032, 0.7569], ["Y", 0.1104, 0.2547, 0.755], ["O", 0.3782, 0.4618, 0.473], ["O", 0.7678, 0.0782, 0.3519], ["Y", 0.3447, 0.5487, 0.7417], ["Y", 0.1877, 0.3687, 0.6048], ["O", 0.7433, 0.5747, 0.796], ["O", 0.9324, 0.5102, 0.7825], ["Y", 0.7644, 0.4712, 0.3919], ["Y", 0.54, 0.6107, 0.4166], ["O", 0.2741, 0.9833, 0.5607], ["O", 0.6374, 0.806, 0.3811], ["O", 0.5896, 0.0553, 0.2709], ["Y", 0.7023, 0.7046, 0.7525], ["Y", 0.361, 0.7465, 0.3838], ["O", 0.9369, 0.051, 0.7255], ["O", 0.2009, 0.8403, 0.2456], ["O", 0.1814, 0.5835, 0.4251], ["O", 0.2166, 0.7862, 0.3497], ["O", 0.4513, 0.8743, 0.5761], ["O", 0.4267, 0.7637, 0.4699], ["O", 0.1644, 0.6597, 0.5304], ["O", 0.8167, 0.4112, 0.6786], ["Y", 0.2506, 0.5611, 0.868], ["Y", 0.5176, 0.1115, 0.7761], ["Y", 0.7006, 0.2753, 0.4988], ["O", 0.7614, 0.7159, 0.6658], ["Y", 0.3938, 0.2758, 0.7146], ["O", 0.3842, 0.9636, 0.833], ["Y", 0.1299, 0.9268, 0.3663], ["O", 0.2459, 0.3621, 0.6861], ["O", 0.1871, 0.8668, 0.4471], ["O", 0.7315, 0.2304, 0.7919], ["Y", 0.8666, 0.256, 0.6503], ["O", 0.967, 0.1573, 0.609], ["Y", 0.9613, 0.0902, 0.3347], ["O", 0.3698, 0.8945, 0.6708], ["Y", 0.8735, 0.8807, 0.474], ["Y", 0.532, 0.8032, 0.8223], ["O", 0.6818, 0.2579, 0.3874], ["O", 0.9419, 0.1637, 0.8219], ["O", 0.5001, 0.3077, 0.3419], ["Y", 0.1476, 0.0543, 0.5738], ["O", 0.9097, 0.7878, 0.5423], ["O", 0.0193, 0.9325, 0.6386], ["O", 0.4879, 0.9591, 0.3749], ["Y", 0.9482, 0.9773, 0.8142], ["Y", 0.2527, 0.0359, 0.8396], ["O", 0.8824, 0.4915, 0.4834], ["O", 0.0548, 0.8868, 0.8538], ["O", 0.1553, 0.4344, 0.801], ["O", 0.8236, 0.2852, 0.567], ["O", 0.2431, 0.6375, 0.6989], ["Y", 0.548, 0.8841, 0.6663], ["O", 0.7441, 0.4155, 0.2888], ["O", 0.9151, 0.8241, 0.7595], ["O", 0.1425, 0.0968, 0.7827], ["Y", 0.665, 0.0315, 0.4265], ["Y", 0.0519, 0.661, 0.4439], ["Y", 0.9743, 0.5005, 0.5638], ["O", 0.4268, 0.7762, 0.2925], ["O", 0.3378, 0.3686, 0.7779], ["O", 0.3332, 0.6902, 0.8005], ["Y", 0.9229, 0.7259, 0.6221], ["O", 0.1275, 0.0828, 0.3146], ["O", 0.3582, 0.4699, 0.8969], ["Y", 0.3028, 0.8278, 0.7534], ["O", 0.5256, 0.2989, 0.7896], ["O", 0.754, 0.9732, 0.4966], ["O", 0.3795, 0.5788, 0.3664], ["O", 0.8248, 0.9258, 0.2895], ["O", 0.5559, 0.4578, 0.6851], ["Y", 0.9139, 0.175, 0.5229], ["O", 0.3534, 0.2267, 0.8803], ["O", 0.0591, 0.6591, 0.6324], ["Y", 0.3462, 0.9075, 0.5013], ["O", 0.9462, 0.2778, 0.3004], ["O", 0.7351, 0.8875, 0.8013], ["O", 0.8197, 0.5374, 0.5837], ["Y", 0.1897, 0.2577, 0.4664], ["O", 0.051, 0.4298, 0.6285], ["Y", 0.2621, 0.7126, 0.615], ["Y", 0.3515, 0.5713, 0.2825], ["O", 0.1066, 0.3623, 0.5149], ["O", 0.1587, 0.5288, 0.2974], ["Y", 0.1246, 0.9668, 0.7154], ["O", 0.543, 0.2143, 0.6878], ["O", 0.3147, 0.0393, 0.7517], ["O", 0.0307, 0.0768, 0.5027], ["O", 0.5214, 0.621, 0.8048], ["Y", 0.7345, 0.2174, 0.3101], ["O", 0.8665, 0.6833, 0.4315], ["Y", 0.6517, 0.3894, 0.6272], ["O", 0.6593, 0.5672, 0.3622], ["Y", 0.2731, 0.5632, 0.4978], ["Y", 0.075, 0.6615, 0.2983], ["O", 0.6378, 0.6726, 0.273], ["O", 0.6275, 0.4047, 0.4654], ["O", 0.9576, 0.304, 0.7307], ["O", 0.582, 0.497, 0.5698], ["O", 0.5526, 0.9472, 0.7573], ["O", 0.6608, 0.7068, 0.4895], ["O", 0.337, 0.5773, 0.5865], ["O", 0.9636, 0.5278, 0.368], ["O", 0.3767, 0.4064, 0.2814], ["O", 0.4357, 0.7384, 0.9018], ["Y", 0.0777, 0.4261, 0.3703], ["O", 0.9465, 0.9403, 0.3922], ["Y", 0.5837, 0.8205, 0.5297], ["Y", 0.6392, 0.9021, 0.3051], ["O", 0.1276, 0.2732, 0.3841], ["O", 0.9806, 0.7665, 0.3185], ["Y", 0.4552, 0.3447, 0.5165], ["O", 0.5416, 0.243, 0.5677], ["O", 0.8141, 0.2066, 0.4609], ["O", 0.3264, 0.0579, 0.3396], ["O", 0.1073, 0.7723, 0.7446], ["O", 0.0486, 0.495, 0.8882], ["Y", 0.3879, 0.9434, 0.2949], ["O", 0.3312, 0.2125, 0.4353], ["Y", 0.5689, 0.6177, 0.6313], ["Y", 0.0358, 0.5343, 0.7032], ["O", 0.2698, 0.1171, 0.654], ["O", 0.6565, 0.83, 0.6097], ["Y", 0.8588, 0.9683, 0.6477], ["Y", 0.2947, 0.2459, 0.3403], ["Y", 0.4755, 0.4241, 0.8355], ["Y", 0.8104, 0.7713, 0.3406], ["O", 0.7338, 0.0538, 0.6736], ["Y", 0.9467, 0.3508, 0.8188], ["Y", 0.9606, 0.7043, 0.8057], ["O", 0.5198, 0.7017, 0.7014], ["Y", 0.7603, 0.593, 0.5098], ["Y", 0.4146, 0.0731, 0.6251], ["O", 0.5288, 0.0813, 0.4746], ["Y", 0.7791, 0.078, 0.762], ["O", 0.2627, 0.258, 0.5552], ["Y", 0.4718, 0.1583, 0.4], ["H", 0.8027, 0.4597, 0.2603], ["H", 0.678, 0.7134, 0.2398], ["H", 0.15, 0.88, 0.247], ["H", 0.0015, 0.3359, 0.2735], ["H", 0.0141, 0.5013, 0.922], ["H", 0.3084, 0.2463, 0.9067], ["H", 0.4251, 0.8012, 0.9206], ["H", 0.4126, 0.5289, 0.9238]]}, "structure_after_r2scan": {"lattice_angstrom": [[12.271, 0.0, 0.0], [-6.135, 10.627, 0.0], [0.0, 0.0, 24.907]], "sites_fractional": [["Mo", 0.129, 0.6083, 0.0842], ["Te", 0.793, 0.2761, 0.0123], ["Te", 0.7936, 0.2738, 0.1578], ["Mo", 0.2929, 0.9414, 0.0835], ["Te", 0.9603, 0.6066, 0.0127], ["Te", 0.9636, 0.6106, 0.1568], ["Mo", 0.126, 0.1106, 0.0823], ["Te", 0.7949, 0.7754, 0.0108], ["Te", 0.7975, 0.7783, 0.1559], ["Mo", 0.2937, 0.4384, 0.0841], ["Te", 0.9592, 0.1098, 0.0104], ["Te", 0.96, 0.1079, 0.1563], ["Mo", 0.4621, 0.7784, 0.0818], ["Te", 0.1287, 0.4405, 0.0126], ["Te", 0.1275, 0.4399, 0.1563], ["Mo", 0.4572, 0.2733, 0.0846], ["Te", 0.1274, 0.9426, 0.0106], ["Te", 0.1268, 0.9458, 0.1542], ["Mo", 0.6308, 0.6107, 0.0842], ["Te", 0.2944, 0.2751, 0.0112], ["Te", 0.29, 0.2718, 0.1574], ["Mo", 0.7946, 0.9421, 0.083], ["Te", 0.4632, 0.6095, 0.0132], ["Te", 0.4597, 0.6104, 0.1534], ["Mo", 0.6276, 0.1096, 0.085], ["Te", 0.2921, 0.775, 0.011], ["Te", 0.2976, 0.7762, 0.155], ["Mo", 0.7943, 0.441, 0.0856], ["Te", 0.4608, 0.1091, 0.0119], ["Te", 0.4579, 0.1062, 0.1569], ["Mo", 0.9611, 0.7758, 0.0834], ["Te", 0.627, 0.4408, 0.013], ["Te", 0.6251, 0.4417, 0.1561], ["Mo", 0.9586, 0.2742, 0.0841], ["Te", 0.629, 0.9457, 0.0107], ["Te", 0.628, 0.941, 0.1559], ["Y", 0.5862, 0.4775, 0.291], ["Y", 0.7378, 0.4124, 0.7563], ["Y", 0.1237, 0.2645, 0.7541], ["O", 0.3936, 0.4767, 0.4724], ["O", 0.7848, 0.0933, 0.3516], ["Y", 0.3575, 0.559, 0.7399], ["Y", 0.1997, 0.3809, 0.6044], ["O", 0.7549, 0.584, 0.7953], ["O", 0.9437, 0.5196, 0.782], ["Y", 0.7791, 0.4859, 0.3916], ["Y", 0.5547, 0.6278, 0.4175], ["O", 0.2894, 0.9966, 0.5611], ["O", 0.6381, 0.8285, 0.3861], ["O", 0.6102, 0.0726, 0.2705], ["Y", 0.7146, 0.7143, 0.7516], ["Y", 0.381, 0.7659, 0.3845], ["O", 0.9507, 0.0613, 0.7254], ["O", 0.218, 0.8618, 0.2453], ["O", 0.1991, 0.6011, 0.4236], ["O", 0.2378, 0.8084, 0.3495], ["O", 0.4665, 0.8891, 0.5765], ["O", 0.4393, 0.7792, 0.4713], ["O", 0.1773, 0.672, 0.5295], ["O", 0.8309, 0.4242, 0.6782], ["Y", 0.265, 0.5704, 0.8652], ["Y", 0.5308, 0.121, 0.775], ["Y", 0.7155, 0.289, 0.4983], ["O", 0.7742, 0.7247, 0.6652], ["Y", 0.4069, 0.2867, 0.7135], ["O", 0.3983, 0.9731, 0.8331], ["Y", 0.1529, 0.9461, 0.3684], ["O", 0.258, 0.3733, 0.6853], ["O", 0.2038, 0.8807, 0.4472], ["O", 0.7448, 0.2406, 0.7914], ["Y", 0.8799, 0.2692, 0.65], ["O", 0.9828, 0.1727, 0.6093], ["Y", 0.9771, 0.1043, 0.3356], ["O", 0.3852, 0.9078, 0.671], ["Y", 0.8901, 0.8973, 0.476], ["Y", 0.5461, 0.8138, 0.8216], ["O", 0.6975, 0.2743, 0.3868], ["O", 0.9555, 0.1737, 0.8219], ["O", 0.5159, 0.3335, 0.3462], ["Y", 0.1647, 0.0696, 0.5747], ["O", 0.9222, 0.8002, 0.5426], ["O", 0.0333, 0.9449, 0.6383], ["O", 0.5033, 0.9798, 0.3747], ["Y", 0.9611, 0.9874, 0.8136], ["Y", 0.2665, 0.0462, 0.8383], ["O", 0.8968, 0.507, 0.4821], ["O", 0.0691, 0.8965, 0.8522], ["O", 0.1685, 0.4468, 0.7979], ["O", 0.8384, 0.2992, 0.5664], ["O", 0.2581, 0.6509, 0.6978], ["Y", 0.5621, 0.8957, 0.6661], ["O", 0.7542, 0.4319, 0.2904], ["O", 0.9279, 0.8337, 0.7587], ["O", 0.1563, 0.1065, 0.7819], ["Y", 0.6788, 0.0424, 0.4261], ["Y", 0.0675, 0.6746, 0.4437], ["Y", 0.9886, 0.5141, 0.5635], ["O", 0.4413, 0.7964, 0.2927], ["O", 0.3495, 0.378, 0.7768], ["O", 0.348, 0.7013, 0.7988], ["Y", 0.937, 0.7382, 0.622], ["O", 0.1424, 0.0965, 0.3146], ["O", 0.3565, 0.4631, 0.8936], ["Y", 0.3151, 0.8374, 0.7523], ["O", 0.5375, 0.3072, 0.7889], ["O", 0.7701, 0.9882, 0.4977], ["O", 0.3945, 0.5939, 0.3667], ["O", 0.8369, 0.9317, 0.2924], ["O", 0.5675, 0.4696, 0.6845], ["Y", 0.928, 0.1898, 0.5229], ["O", 0.3666, 0.2352, 0.8797], ["O", 0.0733, 0.6719, 0.6318], ["Y", 0.3625, 0.9218, 0.5015], ["O", 0.9657, 0.2937, 0.2992], ["O", 0.7487, 0.8969, 0.8003], ["O", 0.8339, 0.5504, 0.5829], ["Y", 0.2034, 0.2706, 0.4667], ["O", 0.0642, 0.4431, 0.6286], ["Y", 0.2763, 0.7261, 0.6142], ["Y", 0.3763, 0.5925, 0.2829], ["O", 0.121, 0.3762, 0.5146], ["O", 0.1794, 0.5494, 0.2948], ["Y", 0.1366, 0.9754, 0.7152], ["O", 0.5576, 0.2268, 0.6878], ["O", 0.3267, 0.0456, 0.7512], ["O", 0.0457, 0.0912, 0.5041], ["O", 0.5329, 0.6301, 0.8053], ["Y", 0.7547, 0.234, 0.3108], ["O", 0.8833, 0.7012, 0.4306], ["Y", 0.6659, 0.4036, 0.6268], ["O", 0.6793, 0.5916, 0.3618], ["Y", 0.2866, 0.5766, 0.4975], ["Y", 0.0973, 0.6807, 0.2989], ["O", 0.6078, 0.6828, 0.2747], ["O", 0.6412, 0.4181, 0.4644], ["O", 0.9685, 0.311, 0.7306], ["O", 0.5979, 0.5112, 0.569], ["O", 0.5676, 0.9578, 0.757], ["O", 0.6766, 0.7222, 0.4895], ["O", 0.3496, 0.5911, 0.586], ["O", 0.981, 0.5427, 0.3664], ["O", 0.3879, 0.4173, 0.2793], ["O", 0.4414, 0.7526, 0.9016], ["Y", 0.101, 0.4456, 0.3679], ["O", 0.9659, 0.9573, 0.3939], ["Y", 0.599, 0.8353, 0.5298], ["Y", 0.653, 0.9148, 0.3064], ["O", 0.144, 0.2881, 0.3835], ["O", 0.0042, 0.7865, 0.3195], ["Y", 0.4697, 0.3588, 0.5164], ["O", 0.5559, 0.2573, 0.5675], ["O", 0.8272, 0.2185, 0.4606], ["O", 0.3466, 0.0806, 0.3388], ["O", 0.118, 0.7788, 0.7433], ["O", 0.0655, 0.5086, 0.8863], ["Y", 0.4075, 0.9632, 0.2952], ["O", 0.3423, 0.2224, 0.436], ["Y", 0.5832, 0.6307, 0.6305], ["Y", 0.05, 0.5485, 0.7028], ["O", 0.2843, 0.1285, 0.6541], ["O", 0.6709, 0.8424, 0.6097], ["Y", 0.8739, 0.982, 0.6469], ["Y", 0.3083, 0.2615, 0.3405], ["Y", 0.4882, 0.4331, 0.8337], ["Y", 0.8384, 0.7888, 0.3451], ["O", 0.7484, 0.0659, 0.6732], ["Y", 0.9598, 0.3613, 0.8173], ["Y", 0.9717, 0.7133, 0.8048], ["O", 0.5355, 0.714, 0.7018], ["Y", 0.7747, 0.6069, 0.5095], ["Y", 0.4307, 0.0854, 0.6246], ["O", 0.5441, 0.096, 0.4745], ["Y", 0.7933, 0.0893, 0.7614], ["O", 0.2779, 0.273, 0.5549], ["Y", 0.4891, 0.1767, 0.4007], ["H", 0.8219, 0.4846, 0.2663], ["H", 0.6503, 0.7195, 0.2413], ["H", 0.171, 0.9039, 0.2536], ["H", 0.0207, 0.3511, 0.2719], ["H", 0.0297, 0.5235, 0.9179], ["H", 0.3173, 0.2612, 0.9006], ["H", 0.4192, 0.8172, 0.9072], ["H", 0.4012, 0.5016, 0.9266]]}, "definitions": "The barrier for holes is the channel's valence edge less the insulator's, and that for electrons is the insulator's conduction edge less the channel's. By our own rule, the glass's valence edge passes over one filled level for every 20 anions, which in oxides usually puts it 0.2 to 0.7 eV under the highest, and with nitrogen can put it further. Its conduction edge passes over up to as many empty levels that are spread over fewer than ten atoms.", "run_times": ["r²SCAN and HSE06 on the channel in our DFT code, 2 runs (3 to 12 atoms): 17 to 235 s each on 16 vCPUs (AMD EPYC, Intel Xeon).", "melt, quench and vibrations of the glass with PET-MAD, 6 runs (100 atoms): 794 to 1,457 s each on 4 vCPUs (AMD EPYC, Intel Xeon).", "r²SCAN relaxation of the glass in our DFT code, 6 runs (100 atoms): 71 to 793 s each on 16 vCPUs (AMD EPYC, Intel Xeon).", "levels of the glass in our DFT code, once with HSE06 and twice with dielectric-dependent PBE0, 6 runs (100 atoms): 268 to 374 s each on 16 vCPUs (AMD EPYC, Intel Xeon).", "melt and quench of the film with PET-MAD, 16 runs (147 atoms): 976 to 3,776 s each on 4 vCPUs (AMD EPYC, Intel Xeon).", "relaxation of the sheet on the film with PET-MAD and D3, 16 runs (183 atoms): 474 to 769 s each on 4 vCPUs (AMD EPYC).", "r²SCAN+rVV10 relaxation of the stack in our DFT code, 15 runs (183 atoms): 103 to 216 s each on 16 vCPUs (AMD EPYC, Intel Xeon).", "r²SCAN+rVV10 relaxation of the stack in our DFT code, with no result as it stopped with an error, 2 runs: 3,392 to 3,500 s each on 16 vCPUs (AMD EPYC)."]}